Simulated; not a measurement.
{"formula": "RbAgFe2Cl8", "space_group": "C2/m", "property": "band gap", "method": {"name": "HSE06, without phonons or spin–orbit coupling", "program": "dft", "known_error": "In our tests on 44 magnetic insulators of 3d metals, HSE06 missed the measured gap, mostly an edge of absorption, by 0.7 eV on average, and was usually too wide."}, "notes": ["Whether the gap is direct is judged in the zone of the magnetic cell, which is twice as large as the crystal's primitive cell and folds its bands.", "Excitations within a partly filled d shell can absorb light far below this gap.", "The remaining notes are on the crystal's structure and ground state.", "r²SCAN+U+rVV10 can choose the wrong magnetic order, or give one to a crystal that really has none."], "values": {"band_gap_eV": 2.7, "gap_type": "direct", "least_direct_gap_eV": 2.7, "sizes_of_the_largest_moments_within_atomic_spheres_μB": {"Fe": 3.93, "Cl": 0.15}}, "structure": {"cell": {"a": 10.159, "b": 7.299, "c": 9.311, "beta": 100.45}, "sites": [["Rb", "2a", 0, 0, 0], ["Ag", "2c", 0, 0, 0.5], ["Fe", "4i", 0.4038, 0, 0.716], ["Cl", "4i", 0.2603, 0, 0.5082], ["Cl", "4i", 0.3184, 0, 0.9175], ["Cl", "8j", 0.0345, 0.255, 0.7189]], "relaxed_in": "r²SCAN+U+rVV10 (U = 2.5 eV on Fe)", "starting_structure": "a calculated one from the Alexandria database"}, "ground_state": {"method": "r²SCAN+U+rVV10", "program": "dft", "energy_above_hull_meV_per_atom": 24, "band_gap_eV": 1.75, "magnetic_order": "antiferromagnetic"}, "run_times": {"this_property": ["HSE06 single point with band energies (24 atoms, 12 k-points, bands at 5 k-points, spin-polarised): 80 s on 32 vCPUs (Intel Xeon)."]}}